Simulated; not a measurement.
{"formula": "LaN", "space_group": "P6_3mc", "property": "electronic permittivity and Born charges", "method": {"name": "HSE06 perturbation theory, with the ions held, on the structure from r²SCAN", "program": "dft", "known_error": "In our tests of HSE06 on 19 crystals without moments, the electronic permittivity was typically 2% from the measured one, and at worst 35% too low."}, "notes": ["The indices and the reflectance, at normal incidence, hold well below the gap and above the vibrations, and the polarisability is by Clausius and Mossotti's relation. A single permittivity is a mean over directions, and the single index and the reflectance follow from the mean electronic permittivity. The principal indices are listed lowest first, and the birefringence is their spread.", "Tensors have x along a and y in the plane of a and b.", "The structure's stability wasn't tested in HSE06.", "The remaining notes are on the crystal's structure and ground state.", "The gap in r²SCAN is typically 20 to 30% too narrow, by our tests."], "caution": "Some of these results are doubtful; see the notes after them.", "values": {"electronic_permittivity": 5.97, "refractive_index": 2.44, "principal_refractive_indices": [2.442, 2.442, 2.447], "birefringence": 0.005, "reflectance_below_the_gap": 0.176, "electronic_polarisability_Å3_per_formula_unit": 6.53, "electronic_permittivity_tensor": [[5.96, 0, 0], [0, 5.96, 0], [0, 0, 5.99]], "born_charges_e": [{"site": "La", "mean": 3.5}, {"site": "N", "mean": -3.5}]}, "structure": {"cell": {"a": 4.157, "c": 5.857}, "sites": [["La", "2b", "1/3", "2/3", 0], ["N", "2b", "1/3", "2/3", 0.4207]], "relaxed_in": "r²SCAN", "starting_structure": "a calculated one from the Alexandria database"}, "ground_state": {"method": "r²SCAN", "program": "dft", "energy_above_hull_meV_per_atom": 26, "magnetic_order": "none"}, "notes_on_the_results": {"notes": ["Where the gap without exact exchange is narrow or closed, as it is here, HSE06's electronic permittivity can be far off.", "The remaining notes are on the crystal's structure and ground state.", "The crystal lies 26 meV per atom above another structure of this formula, one from our own calculations in space group I4mm.", "Another structure of this formula, a measured one (COD 1537959) in space group Fm-3m, lies 15 meV per atom below the crystal."]}, "run_times": {"this_property": ["HSE06 single point (4 atoms, 75 k-points): 8 s on 16 vCPUs (Intel Xeon).", "HSE06 DFPT permittivity and Born charges with their ground state (4 atoms, 75 k-points, 384-point k-mesh for the field's response in a reduced basis, 600-point k-mesh for the sum of the electric susceptibility, 18-point k-mesh for the exact exchange in that response): 3.8 min on 16 vCPUs (Intel Xeon).", "Together these used 62 vCPU-minutes."]}}